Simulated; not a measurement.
{"formula": "Sr2CoMoO6", "space_group": "C2/m", "property": "shifts of the vibrations at Γ with pressure", "method": {"name": "harmonic modes at Γ, from force constants by displacements in r²SCAN+U, in cells with 2% less and more volume, with the shape and atoms relaxed, in the same magnetic order", "program": "The DFT code, with our own scripts for the modes and their slopes", "known_error": "We haven't tested a magnet's slopes against measurement, but in 14 insulators without moments, half of 62 measured slopes, all under 10 cm⁻¹ per GPa, were met within 0.4."}, "notes": ["A Grüneisen parameter is −d ln ν/d ln V, and a slope is that times the frequency over the bulk modulus, both at zero pressure and 0 K.", "Under 50 cm⁻¹ neither a Grüneisen parameter nor a slope counts as a value, since a small error in the forces can change them much.", "In our tests, two codes' Grüneisen parameters differed by up to 0.15 for lines above 170 cm⁻¹, and mostly by up to 0.4 for those from 90 to 150, and none under 90 was compared. For a line near 90 cm⁻¹ that pressure softens fast, they were −5.9 and −4.4.", "Polar modes are taken at their transverse frequencies.", "The cell's angles change too, so the axes' changes needn't add up to the volume's.", "Wavevectors q are in the reciprocal axes of the conventional cell.", "The remaining notes are on the crystal's structure and ground state.", "In our tests on oxides, the gap in r²SCAN with a U missed measured ones by 0.5 eV on average, and was about as often too wide as too narrow.", "r²SCAN+U can choose the wrong magnetic order, or give one to a crystal that really has none.", "With a U, an order of the d orbitals can distort a crystal far more than it really does."], "caution": "Some of these results are doubtful; see the notes after them.", "values": {"highest_mode_slope_cm-1_per_GPa": 5.2, "highest_mode_gruneisen_parameter": 0.96, "least_gruneisen_parameter_of_modes_from_50_cm-1": 0.32, "modes": [{"frequency_cm-1": 42, "symmetry": "Bg", "allowed_in": "Raman", "gruneisen_parameter": null, "slope_cm-1_per_GPa": null, "kinetic_energy_and_motion": "O 95%"}, {"frequency_cm-1": 61, "symmetry": "Bg", "allowed_in": "Raman", "gruneisen_parameter": 3.1, "slope_cm-1_per_GPa": 1.3, "kinetic_energy_and_motion": "O 99%"}, {"frequency_cm-1": 129, "symmetry": "Au", "allowed_in": "infrared", "gruneisen_parameter": 3.6, "slope_cm-1_per_GPa": 3.1, "kinetic_energy_and_motion": "Sr 57%, O 24%"}, {"frequency_cm-1": 131, "symmetry": "Bg", "allowed_in": "Raman", "gruneisen_parameter": 2.4, "slope_cm-1_per_GPa": 2.1, "kinetic_energy_and_motion": "Sr 94%"}, {"frequency_cm-1": 135, "symmetry": "Ag", "allowed_in": "Raman", "gruneisen_parameter": 2.3, "slope_cm-1_per_GPa": 2.0, "kinetic_energy_and_motion": "Sr 100%"}, {"frequency_cm-1": 138, "symmetry": "Bu", "allowed_in": "infrared", "gruneisen_parameter": 3.0, "slope_cm-1_per_GPa": 2.8, "kinetic_energy_and_motion": "Sr 58%, O 21%"}, {"frequency_cm-1": 140, "symmetry": "Ag", "allowed_in": "Raman", "gruneisen_parameter": 2.2, "slope_cm-1_per_GPa": 2.0, "kinetic_energy_and_motion": "Sr 82%, O 18%"}, {"frequency_cm-1": 160, "symmetry": "Bu", "allowed_in": "infrared", "gruneisen_parameter": 2.5, "slope_cm-1_per_GPa": 2.7, "kinetic_energy_and_motion": "Sr 58%, O 15%"}, {"frequency_cm-1": 183, "symmetry": "Ag", "allowed_in": "Raman", "gruneisen_parameter": 1.66, "slope_cm-1_per_GPa": 2.0, "kinetic_energy_and_motion": "O 82%, Sr 18%"}, {"frequency_cm-1": 221, "symmetry": "Bu", "allowed_in": "infrared", "gruneisen_parameter": 3.03, "slope_cm-1_per_GPa": 4.5, "kinetic_energy_and_motion": "Co 66%, O 30%"}, {"frequency_cm-1": 229, "symmetry": "Au", "allowed_in": "infrared", "gruneisen_parameter": 0.8, "slope_cm-1_per_GPa": 1.2, "kinetic_energy_and_motion": "O 95%"}, {"frequency_cm-1": 245, "symmetry": "Bu", "allowed_in": "infrared", "gruneisen_parameter": 2.59, "slope_cm-1_per_GPa": 4.3, "kinetic_energy_and_motion": "Co 67%, O 29%"}, {"frequency_cm-1": 246, "symmetry": "Au", "allowed_in": "infrared", "gruneisen_parameter": 2.24, "slope_cm-1_per_GPa": 3.7, "kinetic_energy_and_motion": "Co 63%, O 36%"}, {"frequency_cm-1": 254, "symmetry": "Au", "allowed_in": "infrared", "gruneisen_parameter": 1.21, "slope_cm-1_per_GPa": 2.1, "kinetic_energy_and_motion": "O 92%"}, {"frequency_cm-1": 287, "symmetry": "Bu", "allowed_in": "infrared", "gruneisen_parameter": 1.46, "slope_cm-1_per_GPa": 2.8, "kinetic_energy_and_motion": "O 91%"}, {"frequency_cm-1": 327, "symmetry": "Au", "allowed_in": "infrared", "gruneisen_parameter": 0.32, "slope_cm-1_per_GPa": 0.7, "kinetic_energy_and_motion": "Mo 59%, O 36%"}, {"frequency_cm-1": 339, "symmetry": "Bu", "allowed_in": "infrared", "gruneisen_parameter": 0.51, "slope_cm-1_per_GPa": 1.2, "kinetic_energy_and_motion": "Mo 54%, O 40%"}, {"frequency_cm-1": 344, "symmetry": "Bu", "allowed_in": "infrared", "gruneisen_parameter": 0.58, "slope_cm-1_per_GPa": 1.3, "kinetic_energy_and_motion": "Mo 55%, O 40%"}, {"frequency_cm-1": 425, "symmetry": "Bg", "allowed_in": "Raman", "gruneisen_parameter": 0.51, "slope_cm-1_per_GPa": 1.5, "kinetic_energy_and_motion": "O 100%"}, {"frequency_cm-1": 440, "symmetry": "Ag", "allowed_in": "Raman", "gruneisen_parameter": 0.6, "slope_cm-1_per_GPa": 1.8, "kinetic_energy_and_motion": "O 100%"}, {"frequency_cm-1": 449, "symmetry": "Ag", "allowed_in": "Raman", "gruneisen_parameter": 0.7, "slope_cm-1_per_GPa": 2.1, "kinetic_energy_and_motion": "O 100%"}, {"frequency_cm-1": 543, "symmetry": "Bg", "allowed_in": "Raman", "gruneisen_parameter": 1.94, "slope_cm-1_per_GPa": 7.1, "kinetic_energy_and_motion": "O 100%; stretches Mo–O"}, {"frequency_cm-1": 549, "symmetry": "Ag", "allowed_in": "Raman", "gruneisen_parameter": 2.04, "slope_cm-1_per_GPa": 7.6, "kinetic_energy_and_motion": "O 100%; stretches Mo–O"}, {"frequency_cm-1": 592, "symmetry": "Au", "allowed_in": "infrared", "gruneisen_parameter": 1.64, "slope_cm-1_per_GPa": 6.6, "kinetic_energy_and_motion": "O 94%; stretches Mo–O"}, {"frequency_cm-1": 594, "symmetry": "Bu", "allowed_in": "infrared", "gruneisen_parameter": 1.75, "slope_cm-1_per_GPa": 7.0, "kinetic_energy_and_motion": "O 95%; stretches Mo–O"}, {"frequency_cm-1": 610, "symmetry": "Bu", "allowed_in": "infrared", "gruneisen_parameter": 1.64, "slope_cm-1_per_GPa": 6.8, "kinetic_energy_and_motion": "O 95%; stretches Mo–O"}, {"frequency_cm-1": 803, "symmetry": "Ag", "allowed_in": "Raman", "gruneisen_parameter": 0.96, "slope_cm-1_per_GPa": 5.2, "kinetic_energy_and_motion": "O 100%; stretches Mo–O"}], "bulk_modulus_GPa": 148, "percent_change_of_axes_for_1_percent_of_volume": {"a": 0.35, "b": 0.35, "c": 0.28}}, "structure": {"cell": {"a": 9.689, "b": 5.58, "c": 5.632, "beta": 125.52}, "sites": [["Sr", "4i", 0.2512, 0, 0.7553], ["Co", "2a", 0, 0, 0], ["Mo", "2d", 0, 0.5, 0.5], ["O", "4i", 0.2602, 0, 0.3149], ["O", "8j", 0.0289, 0.2593, 0.7677]], "relaxed_in": "r²SCAN+U (U = 2.3 eV on Co and 2.7 eV on Mo)", "starting_structure": "a calculated one from the Materials Project"}, "ground_state": {"method": "r²SCAN+U", "program": "dft", "energy_above_hull_meV_per_atom": 0, "magnetic_order": "antiferromagnetic"}, "notes_on_the_results": {"notes": ["Its harmonic spectrum, by frozen waves, has a mode of 48i cm⁻¹ at the zone-boundary point q = (1, 0, 0), so the crystal may distort at 0 K, and all of this is for the undistorted structure.", "The remaining notes are on the crystal's structure and ground state.", "The crystal's relaxation began in space group Fm-3m with 10 atoms in the primitive cell, and didn't keep that symmetry."]}, "run_times": {"this_property": ["r²SCAN+U relaxation in a fixed cell, 7 runs (20 atoms, 192 k-points, spin-polarised): from 30 s (1 step) to 67 s (4 steps) on 16 vCPUs (AMD EPYC), summing to 6.0 min.", "r²SCAN+U finite-difference Γ-point phonons with their ground state, 3 runs (20 atoms, 64 k-points, spin-polarised): 7.9 to 8.6 min each on 16 vCPUs (AMD EPYC), summing to 24 min.", "Together these used 8.1 vCPU-hours."]}}